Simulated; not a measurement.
{"formula": "La2AgAu", "space_group": "Pm", "property": "electric field gradients and quadrupole couplings", "method": {"name": "r²SCAN", "program": "dft", "known_error": "These runs use's own PAW data, which differ from the ground state's."}, "notes": ["The gradients are for atoms at rest. Vzz is the tensor's principal value of largest size. A coupling is the size of eQVzz/h, for the isotope's tabulated quadrupole moment Q (Stone, IAEA, INDC(NDS)-0833, 2021). A site's number counts its element's sites in the structure's order.", "Spin–orbit coupling is left out, which can move the gradients at and beside Au. In our tests it moved some heavy elements' by next to nothing, and Bi's in Bi₂Se₃ by over half.", "The remaining notes are on the crystal's structure and ground state.", "The crystal's structure is within 0.1 Å of space group Amm2."], "caution": "Some of these results are doubtful; see the notes after them.", "structure": {"cell": {"a": 4.003, "b": 4.86, "c": 6.109, "beta": 108.49}, "sites": [["La", "1a", 0, 0, 0], ["La", "1b", 0.266, 0.5, 0.544], ["Ag", "1a", 0.7126, 0, 0.4343], ["Au", "1b", 0.5517, 0.5, 0.1073]], "relaxed_in": "r²SCAN", "starting_structure": "a calculated one from the Alexandria database"}, "values": {"sites": {"La1": {"Vzz_1e21_V_per_m2": -5.48, "asymmetry": 0.55, "isotope": "139La", "quadrupole_coupling_size_MHz": 27.3, "highest_NQR_line_MHz": 5.66}, "La2": {"Vzz_1e21_V_per_m2": 4.37, "asymmetry": 0.68, "isotope": "139La", "quadrupole_coupling_size_MHz": 21.8, "highest_NQR_line_MHz": 4.44}, "Ag": {"Vzz_1e21_V_per_m2": 6.82, "asymmetry": 0.08}, "Au": {"Vzz_1e21_V_per_m2": 20.2, "asymmetry": 0.12, "Vzz_axis": "along a", "isotope": "197Au", "quadrupole_coupling_size_MHz": 267, "highest_NQR_line_MHz": 134}}}, "ground_state": {"method": "r²SCAN", "program": "dft", "energy_above_hull_meV_per_atom": 6, "magnetic_order": "none"}, "notes_on_the_results": {"notes": ["By Löwdin's projections in the DFT code, Au's d orbitals hold 9.57 electrons, and dxy + dx²−y² − (dxz + dyz)/2 − dz² is −0.02, with z along the axis of Vzz. These counts move charge from anions to cations, so they compare only between sites with like neighbours, and to about 0.03 electron. A positive imbalance makes Vzz more positive, but uneven p orbitals, which aren't counted, often outweigh it.", "The gradient at Au is less sure than the known error says. Those of linear gold(I) were 11 to 38% too small, and those of square-planar gold(III) up to 1.9 mm/s off, most of all where the measured one is near zero.", "At La1, La2 and Ag, a coarser mesh of k-points may change the gradient by up to a quarter, or by 0.04 × 10²¹ V/m² where it is small.", "The remaining notes are on the crystal's structure and ground state.", "Another structure of this formula, one from OQMD in space group P2_1/m, lies 6 meV per atom below the crystal."]}, "run_times": {"this_property": ["r²SCAN single point with electric field gradients (4 atoms, 8,960 k-points): 2.2 min on 16 vCPUs (Intel Xeon).", "r²SCAN single point with electric field gradients on a coarser k-mesh as a check (4 atoms, 3,360 k-points): 2.8 min on 4 vCPUs (Intel Xeon).", "r²SCAN single point (4 atoms, 1,836 k-points): 37 s on 16 vCPUs (Intel Xeon).", "Together these used 56 vCPU-minutes."]}}